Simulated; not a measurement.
{"formula": "Pd2TiGe", "space_group": "I4/mmm", "property": "band gap", "method": {"name": "HSE06, without phonons or spin–orbit coupling", "program": "dft", "known_error": "In our tests HSE06 closed several narrow gaps, of up to 0.3 eV, and an optical one of 0.75 eV. A zero can also be false where the real crystal has a lower symmetry."}, "values": {"band_gap_eV": 0.0}, "structure": {"cell": {"a": 3.917, "c": 7.789}, "sites": [["Pd", "4d", 0, 0.5, 0.25], ["Ti", "2a", 0, 0, 0], ["Ge", "2b", 0, 0, 0.5]], "relaxed_in": "r²SCAN", "starting_structure": "a calculated one from the Alexandria database"}, "ground_state": {"method": "r²SCAN", "program": "dft", "energy_above_hull_meV_per_atom": 81, "band_gap_eV": 0.0, "magnetic_order": "none"}, "notes_on_the_results": {"notes": ["The valence and conduction bands overlap, by at least 0.42 eV."]}, "run_times": {"this_property": ["HSE06 single point with band energies (4 atoms, 245 k-points, bands at 11 k-points): 7 s on 16 vCPUs (AMD EPYC)."]}}